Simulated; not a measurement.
{"material": "amorphous Si₆₄Zn₂₄Ti₁₂ oxide", "family": "silicate glasses and oxynitrides", "design": {"base": "Si", "second": "Ti", "second_percent": 12, "third": "Zn", "third_percent": 24, "fourth": null, "fourth_percent": 0, "nitrogen": 0}, "nominal_atomic_percent": {"O": 63.77, "Si": 23.19, "Ti": 4.35, "Zn": 8.7}, "method": "One cell of this glass, which learned potentials quenched from the melt and DFT then relaxed. One cell's values scatter about the glass's. Springs kept the hot anions from pairing. So fast a quench leaves more disorder than a real glass has, and the composition may really crystallise or unmix. VASP then calculated the cells in r²SCAN+rVV10 at one k-point, without spin. A learned potential proposes how the ions follow a strain or a field, and directions in which it slides are pinned. That can leave one cell's modulus a fifth too high. The moduli are Voigt's averages, an upper bound. Neighbours are counted within 1.32 times the cation's usual distance to its three nearest anions, and their means are over the cations. The mean bond length averages each kind of bond's median. The formation energy is from the elements' crystals and molecules, with no correction. The electrons' responses are plain r²SCAN's. The spectrum is of independent electrons on a finer mesh, with the empty bands raised by HSE06's shift. Tauc's line is fitted where α is 30,000 to 200,000 per cm, and no gap is given where it ends well below the cells' lowest transitions. The index is at 633 nm, from ε∞ in a finite field, with that spectrum's dispersion.", "check_against_measurements": {"summary": "Against measurements on dense films and bulk glasses of oxides and oxynitrides, this method's mean error, and its root-mean-square error in a change, were: density 1% low and 5% (45 cases); Young's modulus 18% low and 21% (29 cases); index 1% high and 3% (34 cases); dielectric constant κ 3% low and 37% (76 cases); Tauc gap 13% low and 23% (31 cases, and 1 with no value). Over amorphous materials of all sorts, they were 1% high and 2% for 50 bond lengths, and 1% high and 13% for 53 coordination numbers. No formation energy or thermal conductivity was compared.", "properties": {"density": {"bar": "met", "least_change_taken_as_resolved": "12%"}, "Young's modulus": {"bar": "missed, with an error in a change of 21% (23% among films), against a bar of 11% and 64% for predicting no change", "least_change_taken_as_resolved": "26%"}, "refractive index": {"bar": "missed, with an error in a change of 4.1% among films, against a bar of 3.5% and 19% for predicting no change", "least_change_taken_as_resolved": "7%"}, "dielectric constant κ": {"bar": "missed, with an error in a change of 37% (45% among films), against a bar of 15% and 90% for predicting no change", "least_change_taken_as_resolved": "57%"}, "Tauc gap": {"bar": "missed, with an error in a change of 23%, against a bar of 9% and 39% for predicting no change", "least_change_taken_as_resolved": "26%"}, "mean bond length": {"bar": "missed, with an error in a change of 2.7% among films, against a bar of 2% and 22% for predicting no change", "least_change_taken_as_resolved": "4%"}, "mean coordination number": {"bar": "missed, with an error in a change of 13% (15% among films), against a bar of 10% and 69% for predicting no change", "least_change_taken_as_resolved": "17%"}}}, "atoms_in_the_cell": {"O": 63, "Si": 23, "Ti": 4, "Zn": 9}, "density_g_per_cm3": 2.957, "youngs_modulus_gpa": 68.693, "mean_coordination": 4.111, "mean_bond_length_angstrom": 1.756, "formation_energy_ev_per_atom": -2.709, "static_dielectric_constant": 7.301, "refractive_index": 1.635, "tauc_gap_ev": 4.48, "bulk_modulus_gpa": 53.357, "shear_modulus_gpa": 26.72, "electronic_dielectric_constant": 2.619, "hse06_gap_between_levels_at_gamma_ev": 4.564, "failures": [], "structure_from_the_learned_potential": {"cubic_cell_side_angstrom": 11.122, "positions_angstrom": {"O": [[2.623, 0.582, 10.046], [7.314, 6.701, 8.001], [5.256, 0.53, 9.32], [1.497, 4.599, 1.825], [9.607, 6.664, 6.49], [0.684, 6.105, 3.869], [4.137, 2.115, 0.107], [7.683, 10.74, 5.53], [1.05, 9.16, 1.857], [0.759, 1.125, 5.377], [7.318, 7.681, 0.528], [3.941, 4.569, 0.735], [2.18, 10.098, 4.016], [7.704, 0.182, 8.203], [4.821, 2.868, 2.551], [9.575, 9.631, 1.242], [0.915, 2.644, 8.872], [1.136, 8.761, 6.012], [7.725, 7.657, 3.938], [9.551, 2.821, 10.006], [2.194, 2.989, 6.511], [3.522, 7.056, 8.0], [1.82, 5.851, 6.217], [8.732, 2.281, 1.63], [10.183, 4.386, 2.739], [11.052, 7.875, 11.095], [4.957, 8.718, 0.746], [7.647, 5.276, 2.802], [5.382, 7.462, 9.701], [5.465, 6.885, 3.264], [2.485, 4.682, 8.541], [5.319, 3.082, 5.227], [3.532, 9.503, 6.282], [2.557, 9.114, 9.76], [4.046, 5.218, 4.626], [9.586, 6.944, 9.153], [6.63, 5.38, 5.126], [3.198, 1.821, 4.366], [0.568, 2.392, 0.367], [5.796, 0.907, 3.993], [0.444, 10.495, 10.765], [0.445, 0.504, 2.613], [3.614, 2.407, 8.583], [5.49, 9.552, 4.569], [3.201, 7.749, 4.451], [1.133, 10.431, 8.173], [9.599, 6.917, 2.096], [1.097, 6.953, 8.422], [7.302, 10.05, 2.911], [10.153, 8.937, 3.843], [6.363, 3.556, 0.402], [7.426, 1.214, 10.61], [6.803, 9.74, 10.105], [2.211, 6.407, 11.016], [2.875, 0.051, 1.728], [1.091, 3.432, 4.146], [3.144, 6.48, 2.308], [0.146, 4.771, 10.245], [8.795, 4.921, 0.496], [5.99, 9.755, 7.189], [5.107, 4.969, 7.174], [5.365, 7.489, 6.229], [8.571, 8.928, 7.397]], "Si": [[0.602, 4.627, 3.196], [5.095, 9.052, 6.068], [7.575, 10.162, 7.074], [2.256, 3.149, 8.098], [1.663, 10.448, 9.688], [4.009, 1.402, 9.756], [2.669, 5.465, 1.133], [6.659, 10.702, 4.254], [6.175, 8.421, 10.794], [3.913, 6.522, 3.708], [4.751, 2.157, 4.014], [11.112, 3.131, 10.147], [11.012, 9.339, 0.642], [6.832, 0.16, 9.598], [1.653, 10.604, 2.568], [2.302, 6.026, 7.691], [9.072, 5.358, 2.034], [6.946, 6.282, 3.84], [5.261, 4.645, 5.587], [4.919, 3.295, 0.983], [8.817, 7.299, 7.694], [2.458, 8.994, 5.113], [1.791, 2.299, 5.098]], "Ti": [[0.3, 6.517, 9.968], [5.484, 6.642, 7.863], [8.856, 8.695, 2.77], [8.112, 2.833, 0.119]], "Zn": [[3.564, 7.795, 10.684], [0.66, 10.77, 6.39], [0.168, 6.614, 5.773], [0.236, 7.661, 2.931], [10.411, 1.617, 1.781], [5.839, 8.71, 2.452], [8.491, 6.582, 10.699], [2.209, 8.664, 7.855], [2.155, 1.494, 0.811]]}}, "structure_relaxed_by_dft": {"cubic_cell_side_angstrom": 11.098, "positions_angstrom": {"O": [[2.607, 0.556, 10.019], [7.29, 6.682, 7.969], [5.253, 0.482, 9.317], [1.511, 4.598, 1.816], [9.6, 6.637, 6.479], [0.703, 6.106, 3.853], [4.134, 2.097, 0.093], [7.664, 10.724, 5.518], [1.049, 9.168, 1.846], [0.743, 1.108, 5.363], [7.247, 7.65, 0.573], [3.926, 4.558, 0.681], [2.164, 10.088, 4.02], [7.706, 0.195, 8.192], [4.8, 2.88, 2.525], [9.534, 9.595, 1.295], [0.915, 2.621, 8.841], [1.124, 8.708, 5.993], [7.767, 7.631, 4.02], [9.526, 2.8, 9.979], [2.204, 2.965, 6.481], [3.504, 7.043, 7.991], [1.84, 5.819, 6.19], [8.699, 2.31, 1.645], [10.178, 4.375, 2.732], [11.005, 7.864, 11.091], [4.925, 8.763, 0.709], [7.64, 5.268, 2.82], [5.353, 7.449, 9.672], [5.491, 6.898, 3.27], [2.496, 4.648, 8.523], [5.293, 3.058, 5.203], [3.511, 9.482, 6.288], [2.467, 9.081, 9.748], [4.049, 5.209, 4.592], [9.557, 6.955, 9.14], [6.613, 5.358, 5.139], [3.181, 1.795, 4.328], [0.581, 2.405, 0.363], [5.78, 0.901, 3.943], [0.385, 10.494, 10.738], [0.445, 0.534, 2.602], [3.615, 2.36, 8.547], [5.465, 9.54, 4.585], [3.202, 7.745, 4.422], [1.071, 10.418, 8.139], [9.582, 6.911, 2.117], [1.076, 6.911, 8.387], [7.289, 9.997, 2.917], [10.202, 8.917, 3.883], [6.353, 3.572, 0.374], [7.406, 1.193, 10.624], [6.842, 9.689, 10.066], [2.191, 6.408, 10.978], [2.888, 0.065, 1.733], [1.095, 3.418, 4.129], [3.184, 6.478, 2.271], [0.147, 4.758, 10.202], [8.787, 4.926, 0.498], [5.983, 9.734, 7.196], [5.059, 4.939, 7.161], [5.34, 7.467, 6.233], [8.565, 8.911, 7.379]], "Si": [[0.621, 4.623, 3.19], [5.078, 9.033, 6.08], [7.566, 10.146, 7.064], [2.263, 3.117, 8.067], [1.599, 10.434, 9.654], [4.001, 1.36, 9.73], [2.672, 5.464, 1.108], [6.631, 10.672, 4.245], [6.149, 8.405, 10.757], [3.93, 6.524, 3.687], [4.731, 2.144, 3.978], [11.089, 3.121, 10.111], [10.961, 9.334, 0.651], [6.839, 0.144, 9.588], [1.655, 10.604, 2.57], [2.302, 5.993, 7.674], [9.059, 5.347, 2.039], [6.957, 6.276, 3.872], [5.238, 4.619, 5.576], [4.908, 3.292, 0.953], [8.795, 7.28, 7.675], [2.451, 8.973, 5.103], [1.781, 2.274, 5.073]], "Ti": [[0.289, 6.509, 9.947], [5.46, 6.608, 7.858], [8.87, 8.682, 2.85], [8.093, 2.824, 0.118]], "Zn": [[3.532, 7.817, 10.671], [0.602, 10.705, 6.343], [0.187, 6.615, 5.762], [0.267, 7.642, 2.884], [10.405, 1.69, 1.794], [5.866, 8.679, 2.377], [8.491, 6.618, 10.712], [2.177, 8.635, 7.837], [2.166, 1.504, 0.806]]}}, "run_times": ["melt and quench on the learned potential PET-MAD-S 1.6, 6 runs (99 to 100 atoms): 3,544 to 7,157 s each on 4 vCPUs (AMD EPYC, Intel Xeon).", "r²SCAN+rVV10 relaxation in VASP, 6 runs (99 to 100 atoms): 539 to 3,194 s each on 16 vCPUs (AMD EPYC, Intel Xeon).", "r²SCAN response to a field in VASP, 4 runs (99 to 100 atoms): 961 to 3,193 s each on 16 vCPUs (AMD EPYC, Intel Xeon).", "r²SCAN response to a field in VASP (again, by damped steps, as the Born charges had missed their sum rule), 3 runs (99 to 100 atoms): 1,521 to 2,848 s each on 16 vCPUs (AMD EPYC, Intel Xeon).", "r²SCAN+rVV10 force constants in VASP, 4 runs (99 to 100 atoms): 1,146 to 1,745 s each on 16 vCPUs (AMD EPYC, Intel Xeon).", "r²SCAN+rVV10 elastic constants in VASP, 6 runs (99 to 100 atoms): 1,528 to 2,615 s each on 16 vCPUs (AMD EPYC, Intel Xeon).", "HSE06 levels in VASP, 4 runs (99 to 100 atoms): 159 to 283 s each on 16 vCPUs (AMD EPYC, Intel Xeon).", "r²SCAN optical spectrum in VASP, 4 runs (99 to 100 atoms): 460 to 799 s each on 16 vCPUs (AMD EPYC, Intel Xeon)."]}